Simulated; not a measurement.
{"formula": "Lu2CI2", "space_group": "P-3m1", "property": "band gap under pressure", "method": {"name": "r²SCAN+rVV10, from cells of slightly less and more volume with the shape and atoms relaxed, at 0 K", "program": "dft", "known_error": "In our tests of r²SCAN on nine mostly stiff crystals without moments, the gap's dE/d ln V was on average 1.0 eV from the measured one and its dE/dP 7 meV per GPa, though a soft crystal's error per GPa can be many times that."}, "notes": ["Its molecules, chains or layers are only weakly bound to one another, so the modulus, and any slope per GPa, is rough.", "The slopes leave out spin–orbit coupling, which can change them.", "The remaining notes are on the crystal's structure and ground state.", "With spin–orbit coupling a gap in r²SCAN+rVV10 is usually too narrow, so it needn't be nearer the real one than the gap without."], "caution": "The crystal's structure or ground state is in some doubt; see the notes after the results.", "values": {"gap_slope_with_pressure_meV_per_GPa": -66.1, "gap_slope_with_log_volume_eV": 2.33, "least_direct_gap_slope_with_log_volume_eV": 1.04, "hydrostatic_bulk_modulus_GPa": 35.3}, "structure": {"cell": {"a": 3.76, "c": 10.296}, "sites": [["Lu", "2d", "1/3", "2/3", 0.1216], ["C", "1a", 0, 0, 0], ["I", "2d", "1/3", "2/3", 0.673]], "relaxed_in": "r²SCAN+rVV10", "starting_structure": "a calculated one from the Open Quantum Materials Database"}, "ground_state": {"method": "r²SCAN+rVV10", "program": "dft", "energy_above_hull_meV_per_atom": 0, "band_gap_eV": 0.63, "band_gap_with_spin_orbit_eV": 0.35, "magnetic_order": "none"}, "notes_on_the_results": {"notes": ["With 2% less and more volume (steps of 0.02 in ln V), and the shape and atoms relaxed, the pressure changes by +0.80 and −0.61 GPa, which is a bulk modulus of 35.3 GPa. Each 1% of volume changes a by 0.17% and c by 0.66%.", "The r²SCAN+rVV10 gap changes by −46 meV when squeezed and by +47 meV when stretched, so dE/d ln V is 2.33 eV and dE/dP is −66.1 meV per GPa.", "The least direct gap changes by −20 meV when squeezed and by +21 meV when stretched, so its dE/d ln V is 1.04 eV and its dE/dP is −29.4 meV per GPa.", "The remaining notes are on the crystal's structure and ground state.", "At its size, the gap in r²SCAN+rVV10 is typically 20 to 40% too narrow, by our tests, and can be under half the real one."]}, "run_times": {"this_property": ["r²SCAN+rVV10 relaxation in a fixed cell, 7 runs (5 atoms, 400 k-points): from 9 s (2 steps) to 30 s (3 steps) on 16 vCPUs (Intel Xeon), summing to 1.9 min.", "r²SCAN+rVV10 single point with band energies, 3 runs (5 atoms): from 9 s (192 k-points, bands at 33 k-points) to 10 s (225 k-points, bands at 48 k-points) on 4 vCPUs (Intel Xeon), summing to 28 s.", "Together these used 33 vCPU-minutes."]}}